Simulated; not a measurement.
{"formula": "Sr3CaV4O12", "space_group": "Cm", "property": "magnetic ground state among collinear orders", "method": {"name": "r²SCAN+U (U = 1 eV on V)", "program": "dft", "known_error": "On oxides and halides with a U in our tests, it told rightly whether a magnet has a net moment or is an antiferromagnet in 158 of 184, missed measured ordered moments by 0.3 μB on average, and gave an order to 10 of 11 that really have none. Its competing phases and elements may have used any of our builds. Put on one zero, their energies agreed within 0.13 meV per atom in nine of ten, but about one magnetic run in fifty ended in another state."}, "notes": ["The moments are spins alone, and a site's is that within a sphere whose radius is about 0.4 of its atom's shortest bond.", "A label such as V8 counts that element's sites, in the structure's order.", "A U can give moments to a compound with one d electron that really has none, as it does the metal SrVO₃, and VO₂, whose ions really pair.", "With a U, an order of the d orbitals can distort a crystal far more than it really does."], "caution": "Some of these results are doubtful; see the notes after them.", "values": {"magnetic_order": "antiferromagnetic", "kind_of_order_is_decided_in_this_method": true, "net_moment_μB_per_formula_unit": 0.0, "site_moments_μB": {"V8": [0.77, -0.77], "V4": [0.79, -0.79], "V6": [0.79, -0.79], "V2": [0.75, -0.75], "V7": [0.74, -0.74], "V1": [0.73, -0.73], "V3": [0.7, -0.7], "V5": [0.73, -0.73], "O18": [0.03, -0.03], "O20": [0.04, -0.04], "O12": [0.05, -0.05], "O1": [0.05, -0.05], "O10": [0.04, -0.04], "O3": [0.05, -0.05], "O2": [0.05, -0.05]}, "list_of_orders": [{"order": "the ground state's order (spins opposed in none of the V6–V7 pairs at 3.73 Å, none of the V1–V2 pairs at 3.77 Å, all of the V3–V6 pairs at 3.83 Å, none of the V4–V7 pairs at 3.84 Å, all of the V1–V6 pairs at 3.84 Å and all of the V2–V7 pairs at 3.85 Å)", "energy_meV_per_magnetic_atom": -17.2}, {"order": "spins opposed in all of the V6–V7 pairs at 3.73 Å, none of the V1–V2 pairs at 3.77 Å, none of the V3–V6 pairs at 3.83 Å, none of the V4–V7 pairs at 3.84 Å, all of the V1–V6 pairs at 3.84 Å and none of the V2–V7 pairs at 3.85 Å", "energy_meV_per_magnetic_atom": -13.7}, {"order": "spins opposed in none of the V6–V7 pairs at 3.73 Å, all of the V1–V2 pairs at 3.77 Å, none of the V3–V6 pairs at 3.83 Å, none of the V4–V7 pairs at 3.84 Å, none of the V1–V6 pairs at 3.84 Å and all of the V2–V7 pairs at 3.85 Å", "energy_meV_per_magnetic_atom": -8.3}, {"order": "parallel spins", "energy_meV_per_magnetic_atom": 0}, {"order": "spins opposed in all of the V6–V7 pairs at 3.73 Å, all of the V1–V2 pairs at 3.77 Å, all of the V3–V6 pairs at 3.83 Å, all of the V4–V7 pairs at 3.84 Å, all of the V1–V6 pairs at 3.84 Å and all of the V2–V7 pairs at 3.85 Å", "energy_meV_per_magnetic_atom": 22}]}, "structure": {"cell": {"a": 10.852, "b": 7.704, "c": 12.094, "beta": 116.46}, "sites": [["Sr", "4b", 0, 0.2492, 0], ["Sr", "4b", 0.1281, 0.2506, 0.7489], ["Sr", "4b", 0.2578, 0.2497, 0.4984], ["Ca", "4b", 0.377, 0.2495, 0.2478], ["V", "2a", 0.004, 0, 0.4973], ["V", "2a", 0.1292, 0, 0.2506], ["V", "2a", 0.2543, 0, 0.0012], ["V", "2a", 0.3792, 0, 0.7463], ["V", "2a", 0.5058, 0, 0.4936], ["V", "2a", 0.6287, 0, 0.2482], ["V", "2a", 0.7511, 0, 0.0032], ["V", "2a", 0.8776, 0, 0.7503], ["O", "2a", 0.0608, 0, 0.8654], ["O", "2a", 0.0829, 0, 0.3765], ["O", "2a", 0.1692, 0, 0.115], ["O", "2a", 0.1863, 0, 0.6233], ["O", "2a", 0.3178, 0, 0.8838], ["O", "2a", 0.324, 0, 0.3586], ["O", "2a", 0.4298, 0, 0.1405], ["O", "2a", 0.4369, 0, 0.615], ["O", "2a", 0.5706, 0, 0.8703], ["O", "2a", 0.5849, 0, 0.3887], ["O", "2a", 0.6718, 0, 0.1149], ["O", "2a", 0.6964, 0, 0.6347], ["O", "2a", 0.8239, 0, 0.8824], ["O", "2a", 0.8293, 0, 0.3621], ["O", "2a", 0.9292, 0, 0.1339], ["O", "2a", 0.9338, 0, 0.6164], ["O", "4b", 0.0047, 0.2501, 0.4945], ["O", "4b", 0.1289, 0.2571, 0.2508], ["O", "4b", 0.2514, 0.2487, 0.0055], ["O", "4b", 0.3776, 0.2403, 0.7495]], "relaxed_in": "r²SCAN+U (U = 1 eV on V)", "starting_structure": "a calculated one from the Materials Project"}, "ground_state": {"method": "r²SCAN+U", "program": "dft", "energy_above_hull_meV_per_atom": 29}, "notes_on_the_results": {"notes": ["By their coarse meshes of k-points, the list's energies can be several meV off.", "The crystal's relaxation began in space group Fmmm with 40 atoms in the primitive cell, and didn't keep that symmetry.", "Spins are parallel out to 3.79 Å, and opposed in all of the V3–V6 pairs at 3.82 Å and in all of the V2–V5 pairs at 3.83 Å. The pairs that O bridges at over 140° are V–O–V at 3.75 Å (168 to 169°) and 3.79 Å (172°), all parallel; and V–O–V at 3.85 Å (164 to 179°), 38% opposed.", "This is the lowest state found from 56 collinear starts. The list's distances and energies, per V, are from rougher runs with fewer k-points, on the structure relaxed from parallel spins. With the two compared states relaxed and with the full k-points, this state lies 18.6 meV per V below parallel spins. The list leaves out further states, from −7.1 up.", "The electrons with a U may settle in several states, and this is the lowest that a search found in this cell. The orbitals with a U have less symmetry than the starting structure, and the atoms were free to follow."]}}